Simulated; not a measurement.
{"formula": "Pd3Sn", "space_group": "Pm-3m", "property": "relaxed structure and ground state", "method": {"name": "PBE", "program": "dft", "in_general": "The crystal is relaxed with density functional theory in a plane-wave PAW code, using PBE, a GGA functional, with spin. DFT starts from a learned potential's guess (PET-MAD or PET-OMat) where that lies near the starting structure, and from the starting structure too where the guess goes far. A few collinear magnetic orders are tried wherever a moment survives, and the relaxation keeps the starting symmetry unless such an order lowers it. All this is at 0 K, for perfectly ordered crystals, without zero-point energy, spin–orbit coupling, a Hubbard U or long-range dispersion forces."}, "structure": {"cell": {"a": 4.039}, "sites": [["Pd", "3c", 0, 0.5, 0.5], ["Sn", "1a", 0, 0, 0]], "relaxed_in": "PBE", "starting_structure": "a measured one from the Crystallography Open Database", "before_relaxation": {"space_group": "Pm-3m", "cell": {"a": 3.967}, "sites": [["Pd", "3c", 0, 0.5, 0.5], ["Sn", "1a", 0, 0, 0]]}}, "values": {"volume_Å3_per_atom": 16.47, "density_g_per_cm3": 11.04, "formation_energy_eV_per_atom": -0.504, "band_gap_eV": 0.0, "magnetic_order": "none"}, "measured": ["Measured at an unlisted temperature: a = 3.967 Å (Shelton et al., The Canadian Mineralogist 19, 599, 1981; COD 9004160). The relaxed volume is 5.5% larger."], "notes_on_the_results": {"notes": ["Relaxed Pd₃Sn: space group Pm-3m, 4 atoms in the primitive cell, 16.47 Å³ per atom, 11.04 g/cm³", "Neighbours: Pd has 8 Pd at 2.86 Å and 4 Sn at 2.86 Å [cuboctahedron]. Sn has 12 Pd at 2.86 Å [cuboctahedron].", "Formation energy: −0.504 eV per atom, from fcc Pd (space group Fm-3m) and grey Sn (space group Fd-3m).", "Magnetism: no moments. No lower state came from starting with parallel spins.", "Band gap (PBE): none, as the valence and conduction bands overlap, by at least 0.54 eV. The density of states at the Fermi level, averaged over about 0.1 eV, is 0.23 per eV per atom."]}, "run_times": {"this_calculation": ["PBE single point, 4 runs (4 atoms): from 4 s (128 k-points, spin-polarised) to 5 s (500 k-points, spin-polarised, light settings) on 4 vCPUs (Intel Xeon), summing to 17 s.", "PBE relaxation, 2 runs (4 atoms): 4 s (9×9×9 k-mesh, 5 steps) and 9 s (3,456 k-points, 4 steps) on 4 vCPUs (Intel Xeon).", "PBE single point with band energies, 4 runs (4 atoms, 686 k-points): from 4 s (bands at 7 k-points) to 9 s (bands at 386 k-points) on 4 vCPUs, summing to 25 s.", "Together these used 3.7 vCPU-minutes."]}}